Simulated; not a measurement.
{"material": "amorphous SiO₂/largely crystalline HfO₂ with an oxide layer of Ti, at 3.6×10¹⁴ cations/cm²", "family": "thinner and thicker dipole layers between amorphous silica and largely crystalline hafnia", "design": {"dopant": "Ti", "codopant": null, "share": 50, "cations": 4}, "added_cations_1e14_per_cm2": {"Ti": 3.63}, "method": "Learned potentials made this structure. NEP89 quenched the two films, and PET-MAD relaxed them, and then, with every mass set to 25 u, melted the middle of the stack at 5000 K, held it at 3200 K for 4.5 ps, cooled it to 1400 K in 9 ps and then to 100 K, and relaxed it. r²SCAN at 500 eV (PAW, Γ point, dipole correction) then relaxed it for up to 12 steps, towards 0.12 eV/Å. Atoms tagged 0 stayed where the potentials put them, and those tagged 2 moved as one body. The undoped stacks' and crystalline oxides' values were calculated beforehand in the DFT code, with the same PAW files. A threshold shift is the vacuum step of a blank, which is the same stack with a layer of HfO₂, less this stack's. The blank's layer has as many cations as this one. What HSE06 adds to the blank is taken from a blank with eight. No cell was tested for whether bonds still join the silica to the hafnia.", "check_against_measurements": "At this dose the method failed its check. With La, Al and Y, mean shifts from the blank were 0.165 V off, where predicting no shift gives 0.166, though the three came out in the measured order. From the stack with no layer, which wasn't the check's zero, they were 0.05 V off. The measured values were interpolated or scaled from other doses, and the other elements and quantities are unchecked at this one. Measured with Ti alone, in other stacks: about +0.25 V for 1 nm of its oxide (Maeng et al., Applied Physics Letters 96, 082905, 2010).", "limits": "There is no silicon channel, gate metal or fixed charge, and the layer was put at the interface by hand. The potentials have no explicit long-range electrostatics. PET-MAD's energies favour large dipoles more than r²SCAN's do, so it probably exaggerates differences between layers. The slab's free faces can set its gap. The melt's height is fixed by an assumed volume for each oxide, which the added thickness mostly repeats.", "note": "This is one small glass. Its step scatters from glass to glass by 0.6 to 1.2 V, depending on the layer, so only the mean of many is a prediction. A state's shares are as the DFT code divides it among the atoms, and another division would give other shares.", "zero_of_the_shifts": "The blank only adds HfO₂ to HfO₂, which should shift nothing, yet its vacuum step lies 0.21 ± 0.05 V from that of the stack with no layer, for an unknown cause. So the zero of these shifts is unsure by about that much, and those from the blank were mostly more negative than the measured ones. This layer's mean shift is negative from the blank and positive from the stack with no layer, so the calculation doesn't show which way it moves a threshold.", "threshold_shift_of_all_cells_V": {"mean": -0.083, "standard_error": 0.065, "cells": 126, "mean_from_the_stack_with_no_layer": 0.122}, "r2SCAN": {"vacuum_step_hafnia_less_silica_eV": -1.707, "slab_gap_eV": 3.532, "highest_filled_state_shares": {"Si": 0.01, "O": 0.91, "Hf": 0.01, "Ti": 0.07}, "lowest_empty_state_shares": {"Si": 0.0, "O": 0.19, "Hf": 0.05, "Ti": 0.77}, "threshold_shift_V": 1.018, "largest_force_left_eV_per_angstrom": 0.115, "dopants": {"Ti": {"effective_coordination_number": 4.07, "oxygen_bond_angstrom": 1.857, "share_of_its_oxygens_on_Si": 0.12, "share_of_its_oxygens_on_Hf": 0.81}}, "Si_O_Si_bridges": 44, "oxygens_on_one_Si": 8, "O_O_bonds": 0}, "structure_from_the_learned_potentials": {"cell_angstrom": [10.5, 10.5, 28.0], "elements": "Si O O O O O O O O O Si O Si O O Si Si Si O O O O Si O O O O O Si O O Si O O O Si Si O O O O O O O O Si O Si O O Si Si Si O Si Si Si Si O O Si O O Si O O O Si O O Si O O O Hf Hf Hf O O Hf Hf O O O O Hf O O O Hf O O Hf O O O Hf O O Hf Hf Hf O Hf O O O O Hf O Hf O O O Hf Hf O O O O Hf O Hf O Hf O O O O Hf O O O O O O O Hf O O O O Hf Hf O Ti Ti O O O Ti Ti O O O O", "tags": "101111111000101100001001001001001111110001001000101111111000110011000111211211111111222211121212121221211221222221112122212122121222112111211222111111111111", "positions_angstrom": [[6.743, 4.28, 11.754], [1.604, 3.578, 8.727], [8.988, 1.703, 9.608], [2.53, 2.793, 11.069], [7.628, 5.567, 12.123], [8.137, 9.759, 10.006], [6.778, 0.109, 12.224], [5.933, 4.6, 10.351], [5.578, 9.172, 10.499], [5.848, 6.997, 9.09], [1.526, 3.075, 7.194], [8.261, 9.441, 5.462], [9.191, 2.376, 11.05], [1.726, 1.472, 7.128], [9.854, 6.782, 12.046], [0.57, 7.772, 11.734], [8.939, 3.014, 6.109], [4.393, 4.19, 7.136], [9.164, 0.213, 7.586], [5.529, 4.785, 6.077], [4.006, 0.774, 10.636], [5.599, 0.946, 6.291], [9.341, 0.075, 5.968], [0.219, 9.216, 12.417], [7.541, 5.536, 7.647], [2.897, 3.779, 6.53], [3.146, 4.806, 12.871], [0.413, 10.182, 5.706], [8.28, 0.438, 8.906], [7.227, 1.855, 14.245], [4.138, 5.215, 8.368], [7.196, 8.347, 6.095], [10.406, 3.42, 10.845], [7.563, 8.133, 11.915], [0.807, 0.072, 10.221], [0.48, 0.2, 11.826], [1.461, 9.244, 9.532], [4.531, 2.835, 15.367], [1.435, 9.415, 7.946], [3.192, 10.084, 6.058], [8.231, 4.339, 5.405], [9.739, 1.207, 12.067], [5.116, 2.912, 7.831], [6.744, 0.899, 8.621], [8.387, 6.731, 9.836], [7.1, 5.345, 6.087], [7.702, 2.66, 7.132], [7.386, 6.855, 8.591], [2.974, 8.996, 10.047], [7.171, 6.848, 5.407], [1.41, 3.708, 10.323], [4.964, 5.748, 9.683], [3.134, 1.49, 11.79], [7.802, 3.053, 11.529], [4.304, 9.888, 9.862], [8.359, 6.805, 11.46], [7.021, 9.44, 11.16], [1.708, 10.411, 6.69], [7.702, 8.119, 7.624], [9.097, 1.572, 5.317], [2.743, 5.869, 11.76], [1.961, 7.199, 12.334], [4.488, 10.1, 8.287], [6.295, 1.896, 7.429], [0.64, 7.986, 10.114], [1.869, 0.729, 12.462], [5.653, 8.899, 6.112], [4.717, 10.113, 6.678], [10.487, 3.394, 6.619], [1.69, 5.235, 10.706], [10.185, 6.045, 18.098], [4.026, 6.323, 10.858], [4.766, 6.015, 22.683], [1.369, 2.605, 18.98], [4.444, 4.632, 14.381], [6.204, 9.518, 21.156], [0.687, 2.806, 16.868], [3.923, 0.779, 16.854], [3.835, 9.575, 18.679], [7.943, 0.647, 18.631], [2.654, 7.92, 18.516], [1.517, 8.157, 16.764], [8.992, 0.14, 16.612], [8.941, 5.944, 19.158], [2.324, 6.017, 22.632], [0.954, 2.517, 21.151], [10.016, 9.516, 22.683], [5.09, 0.768, 20.865], [9.623, 7.426, 17.359], [8.263, 1.955, 15.869], [9.075, 9.456, 18.883], [10.339, 7.767, 20.868], [5.29, 2.528, 17.254], [5.091, 7.766, 20.87], [2.108, 4.184, 16.917], [10.34, 4.268, 20.867], [5.349, 9.623, 17.158], [2.324, 2.517, 22.624], [6.56, 7.909, 17.062], [8.87, 4.265, 22.26], [6.207, 2.516, 21.161], [8.058, 4.03, 18.53], [10.016, 6.016, 22.683], [7.844, 7.718, 18.596], [6.647, 2.519, 19.079], [5.09, 4.265, 20.869], [2.366, 0.764, 20.669], [7.198, 3.49, 16.765], [0.955, 6.018, 21.157], [2.324, 9.52, 22.63], [3.618, 4.264, 22.257], [7.575, 2.519, 22.639], [7.618, 4.262, 20.676], [6.52, 6.028, 18.833], [2.996, 4.276, 18.628], [10.467, 9.49, 17.387], [7.618, 0.772, 20.676], [1.242, 9.454, 19.052], [7.617, 7.766, 20.675], [4.765, 9.516, 22.68], [3.618, 0.765, 22.255], [9.116, 2.286, 18.183], [6.204, 6.015, 21.159], [6.591, 0.853, 17.108], [3.619, 7.765, 22.258], [7.575, 9.52, 22.63], [4.822, 4.416, 17.684], [2.368, 4.268, 20.67], [6.5, 9.543, 18.981], [8.869, 7.766, 22.259], [10.018, 2.515, 22.68], [10.339, 0.766, 20.865], [9.942, 4.601, 17.411], [3.721, 6.258, 18.66], [4.765, 2.514, 22.683], [5.584, 5.726, 15.666], [1.07, 0.712, 17.248], [2.594, 0.803, 18.582], [7.575, 6.018, 22.632], [9.883, 2.791, 15.391], [2.81, 9.726, 14.736], [2.367, 7.766, 20.674], [0.955, 9.517, 21.155], [8.87, 0.766, 22.259], [3.892, 2.397, 18.776], [5.924, 0.84, 13.637], [2.803, 8.011, 15.367], [3.253, 6.458, 14.76], [1.107, 6.198, 18.89], [4.127, 1.519, 13.115], [5.281, 6.278, 17.316], [3.292, 1.042, 14.993], [5.462, 10.275, 14.98], [1.936, 2.014, 15.28], [5.77, 4.073, 13.008], [4.087, 7.949, 16.776]]}, "structure_after_r2SCAN": {"cell_angstrom": [10.5, 10.5, 28.0], "elements": "Si O O O O O O O O O Si O Si O O Si Si Si O O O O Si O O O O O Si O O Si O O O Si Si O O O O O O O O Si O Si O O Si Si Si O Si Si Si Si O O Si O O Si O O O Si O O Si O O O Hf Hf Hf O O Hf Hf O O O O Hf O O O Hf O O Hf O O O Hf O O Hf Hf Hf O Hf O O O O Hf O Hf O O O Hf Hf O O O O Hf O Hf O Hf O O O O Hf O O O O O O O Hf O O O O Hf Hf O Ti Ti O O O Ti Ti O O O O", "tags": "101111111000101100001001001001001111110001001000101111111000110011000111211211111111222211121212121221211221222221112122212122121222112111211222111111111111", "positions_angstrom": [[6.808, 4.353, 11.698], [1.604, 3.578, 8.727], [8.994, 1.7, 9.611], [2.631, 2.96, 11.05], [7.787, 5.561, 12.069], [8.15, 9.746, 9.992], [6.92, 0.186, 12.202], [5.978, 4.637, 10.31], [5.575, 9.24, 10.544], [5.848, 6.997, 9.09], [1.526, 3.075, 7.194], [8.261, 9.441, 5.462], [9.215, 2.414, 11.027], [1.726, 1.472, 7.128], [9.877, 6.954, 12.083], [0.604, 7.914, 11.742], [8.939, 3.014, 6.109], [4.393, 4.19, 7.136], [9.164, 0.213, 7.586], [5.529, 4.785, 6.077], [4.074, 0.885, 10.604], [5.599, 0.946, 6.291], [9.341, 0.075, 5.968], [0.347, 9.367, 12.444], [7.541, 5.536, 7.647], [2.897, 3.779, 6.53], [3.129, 4.986, 12.953], [0.413, 10.182, 5.706], [8.28, 0.438, 8.906], [7.437, 2.146, 14.121], [4.138, 5.215, 8.368], [7.196, 8.347, 6.095], [10.43, 3.459, 10.818], [7.524, 8.14, 11.913], [0.862, 0.194, 10.202], [0.585, 0.34, 11.813], [1.479, 9.336, 9.535], [4.773, 3.238, 15.296], [1.435, 9.415, 7.946], [3.192, 10.084, 6.058], [8.231, 4.339, 5.405], [9.804, 1.293, 12.074], [5.116, 2.912, 7.831], [6.744, 0.899, 8.621], [8.414, 6.774, 9.821], [7.1, 5.345, 6.087], [7.702, 2.66, 7.132], [7.386, 6.855, 8.591], [2.98, 9.096, 10.089], [7.171, 6.848, 5.407], [1.432, 3.783, 10.314], [4.964, 5.756, 9.669], [3.249, 1.655, 11.759], [7.802, 3.071, 11.484], [4.321, 9.962, 9.872], [8.409, 6.872, 11.444], [7.041, 9.47, 11.159], [1.708, 10.411, 6.69], [7.702, 8.119, 7.624], [9.097, 1.572, 5.317], [2.734, 5.961, 11.752], [1.994, 7.317, 12.283], [4.488, 10.1, 8.287], [6.295, 1.896, 7.429], [0.621, 8.11, 10.125], [1.971, 0.907, 12.421], [5.653, 8.899, 6.112], [4.717, 10.113, 6.678], [10.487, 3.394, 6.619], [1.672, 5.316, 10.71], [10.52, 6.542, 18.007], [4.035, 6.335, 10.845], [5.147, 6.512, 22.572], [1.699, 3.112, 18.867], [4.577, 5.02, 14.315], [6.585, 10.015, 21.045], [0.942, 3.301, 16.748], [4.224, 1.239, 16.778], [4.176, 10.052, 18.59], [8.285, 1.153, 18.51], [3.0, 8.403, 18.405], [1.839, 8.632, 16.671], [9.305, 0.623, 16.494], [9.311, 6.454, 19.099], [2.705, 6.514, 22.52], [1.335, 3.014, 21.04], [10.397, 10.014, 22.572], [5.471, 1.265, 20.754], [9.953, 7.92, 17.271], [8.518, 2.398, 15.715], [9.426, 9.966, 18.774], [10.72, 8.264, 20.757], [5.6, 2.999, 17.161], [5.472, 8.263, 20.758], [2.411, 4.655, 16.78], [10.721, 4.765, 20.756], [5.671, 10.078, 17.068], [2.705, 3.014, 22.513], [6.876, 8.371, 16.976], [9.251, 4.763, 22.149], [6.588, 3.014, 21.05], [8.353, 4.56, 18.387], [10.397, 6.514, 22.571], [8.196, 8.211, 18.486], [6.992, 3.016, 18.968], [5.471, 4.763, 20.757], [2.746, 1.262, 20.558], [7.486, 3.96, 16.625], [1.336, 6.515, 21.046], [2.705, 10.018, 22.518], [3.999, 4.762, 22.146], [7.956, 3.017, 22.528], [7.999, 4.76, 20.565], [6.917, 6.447, 18.659], [3.301, 4.76, 18.499], [10.795, 9.986, 17.274], [7.998, 1.269, 20.565], [1.588, 9.944, 18.938], [7.998, 8.264, 20.564], [5.146, 10.013, 22.569], [3.999, 1.262, 22.143], [9.432, 2.789, 18.033], [6.585, 6.513, 21.047], [6.901, 1.331, 17.004], [4.0, 8.262, 22.147], [7.956, 10.017, 22.518], [5.121, 4.882, 17.564], [2.749, 4.766, 20.559], [6.866, 10.028, 18.875], [9.25, 8.263, 22.148], [10.399, 3.012, 22.569], [10.72, 1.263, 20.754], [10.238, 5.113, 17.303], [4.074, 6.74, 18.553], [5.146, 3.011, 22.572], [5.804, 6.172, 15.524], [1.375, 1.216, 17.164], [2.921, 1.292, 18.473], [7.956, 6.515, 22.52], [10.129, 3.269, 15.278], [3.079, 10.197, 14.661], [2.748, 8.264, 20.563], [1.336, 10.014, 21.044], [9.251, 1.263, 22.148], [4.215, 2.885, 18.684], [6.145, 1.092, 13.544], [3.112, 8.49, 15.265], [3.558, 6.975, 14.554], [1.459, 6.672, 18.775], [4.299, 1.759, 13.043], [5.6, 6.738, 17.169], [3.534, 1.518, 14.954], [5.737, 10.602, 14.951], [2.169, 2.492, 15.155], [5.806, 4.294, 12.948], [4.4, 8.411, 16.667]]}, "run_times": ["melt and quench of 2 cells with the learned potential PET-MAD, 64 runs (156 atoms): 2,020 to 5,730 s each on 4 vCPUs (AMD EPYC, Intel Xeon).", "r²SCAN relaxation, 128 runs (156 atoms): 102 to 724 s each on 16 vCPUs (AMD EPYC, Intel Xeon).", "HSE06 single point, 4 runs (156 atoms): 364 to 575 s each on 16 vCPUs (AMD EPYC)."]}